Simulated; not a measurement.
{"formula": "FePS3", "space_group": "C2/m", "property": "relaxed structure and ground state", "method": {"name": "PBE0", "program": "dft", "in_general": "The crystal is relaxed with density functional theory in a plane-wave PAW code, using PBE0, a hybrid functional with a quarter of exact exchange, with spin. DFT starts from a learned potential's guess (PET-MAD or PET-OMat) where that lies near the starting structure, and from the starting structure too where the guess goes far. A few collinear magnetic orders are tried wherever a moment survives, and the relaxation keeps the starting symmetry unless such an order lowers it. All this is at 0 K, for perfectly ordered crystals, without zero-point energy, spin–orbit coupling, a Hubbard U or long-range dispersion forces. Here r²SCAN relaxes each crystal first and searches its magnetic orders. PBE0 then relaxes it again on a coarser k-mesh, and its energy is corrected to the usual mesh by the change that r²SCAN shows between the two. In HSE06, where we tested it, that leaves an error of about 2 meV per atom in an insulator, and up to 20 in a metal. Where both functionals give a crystal no moments and a gap of over 0.15 eV, and r²SCAN shows that the coarser mesh displaces its structure, that is corrected in the same way."}, "structure": {"cell": {"a": 5.962, "b": 10.355, "c": 7.552, "beta": 105.51}, "sites": [["Fe", "4g", 0, 0.1696, 0], ["P", "4i", 0.4508, 0, 0.8506], ["S", "4i", 0.243, 0, 0.2173], ["S", "8j", 0.2377, 0.3356, 0.2194]], "relaxed_in": "PBE0", "starting_structure": "a measured one from the Crystallography Open Database", "before_relaxation": {"space_group": "C2/m", "cell": {"a": 5.934, "b": 10.28, "c": 6.772, "beta": 107.2}, "sites": [["Fe", "4g", 0, 0.1672, 0], ["P", "4i", 0.4429, 0, 0.8292], ["S", "4i", 0.2508, 0, 0.2474], ["S", "8j", 0.2481, 0.3341, 0.2479]]}}, "values": {"volume_Å3_per_atom": 22.46, "density_g_per_cm3": 2.71, "formation_energy_eV_per_atom": -0.559, "band_gap_eV": 3.45, "least_direct_gap_eV": 3.45, "magnetic_order": "antiferromagnetic", "net_spin_moment_μB_per_formula_unit": 0.0, "largest_atomic_spin_moment_μB": 3.57}, "measured": ["Measured at an unlisted temperature: a = 5.934 Å, b = 10.280 Å, c = 6.772 Å and β = 107.20° (Klingen et al., Zeitschrift für anorganische und allgemeine Chemie 401, 97, 1973; COD 1527654). The relaxed volume is 13.8% larger. In the measured cell, the relaxed fractional coordinates put every atom within 0.20 Å of its measured place."], "notes_on_the_results": {"notes": ["Relaxed FePS₃: space group C2/m, 10 atoms in the primitive cell, 22.46 Å³ per atom, 2.71 g/cm³", "Neighbours: Fe has 6 S (2 at 2.54 and 4 at 2.57 Å) [FeS₆ octahedron, angles 85 to 96°]. P has 3 S (1 at 2.02 and 2 at 2.03 Å) and 1 P at 2.17 Å. S1 has 1 P at 2.02 Å and 2 Fe at 2.57 Å. S2 has 1 P at 2.03 Å and 2 Fe at 2.54 and 2.57 Å. The shortest Fe–Fe distance is 3.41 Å.", "The strongest bonds, judged by their lengths, form layers, and the shortest contact between those is S–S at 4.54 Å.", "DFT ends in this structure both from the starting structure and from a learned potential's guess. Those two relaxations were in r²SCAN, from whose result PBE0 went on.", "Formation energy: −0.559 eV per atom, from ferromagnetic bcc Fe (space group Im-3m), black P (space group Cmce; measured enthalpies usually start from red P or else from white P, which lies higher) and orthorhombic S₈ (space group Fddd).", "Magnetism: antiferromagnetic, with no net moment. Spins are opposed in half of the Fe–Fe pairs at 3.41 Å and in none at 3.51 Å. The spins form (110) layers 1.7 to 3.3 Å apart, two up and two down. The moments within atomic spheres, whose radii are about 0.4 of each atom's shortest bond and so grow with it, are Fe ±3.57; S1 ±0.04; S2 ±0.04 and 0.00 μB. r²SCAN searched the magnetic orders from 13 collinear starts, and its best with opposed spins was then relaxed in PBE0, as were parallel spins. In PBE0 it lies 26 meV per Fe below them. In r²SCAN itself, the best order with opposed spins lies 26 meV per Fe below parallel spins.", "This order strains the crystal by up to 0.3% and shifts atoms by up to 0.05 Å, which is averaged out in the structure above. Before that averaging, Fe has 6 S (3 at 2.54, 1 at 2.55 and 2 at 2.59 Å).", "r²SCAN had relaxed the crystal to 20.32 Å³ per atom.", "Band gap (PBE0): 3.45 eV, direct. That is in the zone of the magnetic cell, which is twice as large as the crystal's primitive cell and folds its bands. On this structure r²SCAN's gap is 0.52 eV, and direct."]}, "run_times": {"this_calculation": ["r²SCAN single point, 3 runs (10 atoms): from 8 s (180 k-points, light settings) to 21 s (48 k-points, spin-polarised) on 4 vCPUs, summing to 49 s.", "r²SCAN single point, 17 runs (spin-polarised): from 6 s (20 atoms, 96 k-points, light settings) to 36 s (20 atoms, 90 k-points, light settings) on 16 vCPUs, summing to 4.5 min.", "r²SCAN relaxation, 3 runs (10 atoms, spin-polarised): from 2.5 min (80 k-points, 12 steps) to 3.1 min (200 k-points, 13 steps) on 16 vCPUs, summing to 8.3 min.", "r²SCAN relaxation, 7 runs (spin-polarised): from 8 s (10 atoms, 48 k-points, 9 steps) to 74 s (20 atoms, 120 k-points, 9 steps) on 16 vCPUs, summing to 4.2 min.", "r²SCAN single point, 8 runs (spin-polarised): from 8 s (10 atoms, 192 k-points, light settings) to 59 s (10 atoms, 180 k-points, light settings) on 16 vCPUs, summing to 3.4 min.", "PBE0 single point, 3 runs (20 atoms, spin-polarised): from 64 s to 3.5 min (both of those: 32 k-points) on 32 vCPUs, summing to 6.2 min.", "PBE0 single point (20 atoms, 18 k-points, spin-polarised): 46 s on 16 vCPUs (AMD EPYC).", "PBEsol+U single point, 6 runs (20 atoms, 8 k-points, spin-polarised): 6 to 20 s each on 4 vCPUs, summing to 83 s.", "PBEsol+U search for the lowest filling of the orbitals, 3 runs (20 atoms, 8 k-points, spin-polarised, light settings): 34 s to 3.5 min each on 4 vCPUs, summing to 5.4 min.", "PBE0 single point, 3 runs (20 atoms, spin-polarised): from 7.2 min (24 k-points) to 10 min (32 k-points) on 32 vCPUs (AMD EPYC), summing to 27 min.", "PBE0 relaxation, 3 runs (20 atoms, spin-polarised): from 2.0 min (24 k-points, 2 steps) to 6.8 min (24 k-points, 5 steps) on 32 vCPUs, summing to 14 min.", "PBE0 relaxation, 2 runs (20 atoms, spin-polarised): 13 min (24 k-points, 2 steps) and 5.0 h (32 k-points, 11 steps) on 32 vCPUs (AMD EPYC).", "PBE0 relaxation, with its SCF unconverged (20 atoms, 24 k-points, spin-polarised): 67 s on 32 vCPUs (AMD EPYC).", "r²SCAN single point with band energies, 3 runs (20 atoms, 100 k-points, spin-polarised): from 16 s (bands at 15 k-points) to 52 s (bands at 173 k-points) on 16 vCPUs, summing to 90 s.", "PBE0 single point with band energies (20 atoms, 18 k-points, bands at 3 k-points, spin-polarised): 76 s on 16 vCPUs (Intel Xeon).", "Together these used 200 vCPU-hours."]}}